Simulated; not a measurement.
{"formula": "SrCaZnSb2", "space_group": "Cmc2_1", "property": "dielectric response", "method": {"name": "r²SCAN perturbation theory for the field, and r²SCAN+rVV10 finite displacements for the vibrations, at 0 K", "program": "dft", "known_error": "In our tests against measurements, in r²SCAN, electronic permittivities of main-group and closed-shell compounds were typically 4% too high (65 crystals), and static ones under 20 were 4% off (85, mostly measured at room temperature)."}, "notes": ["In our tests on crystals that have gaps under 1.5 eV and no Pb or Bi, the electronic permittivity was up to 40% off.", "The indices and the reflectance, at normal incidence, hold well below the gap and above the vibrations, and the polarisability is by Clausius and Mossotti's relation. A single permittivity is a mean over directions, and the single index and the reflectance follow from the mean electronic permittivity. The principal indices are listed lowest first, and the birefringence is their spread.", "Tensors have x along a and y in the plane of a and b, and a Born tensor is that of the atom at its site's listed position, with a row for each direction of the field. An element's sites are numbered in the structure's order.", "The listed frequencies are harmonic, at Γ and transverse, with each degenerate set given once. Stability away from Γ wasn't calculated.", "The static permittivity is for a cell that keeps its shape, so it leaves out any part from a piezoelectric strain.", "The values leave out spin–orbit coupling.", "The remaining notes are on the crystal's structure and ground state.", "With spin–orbit coupling a gap in r²SCAN+rVV10 is usually too narrow, so it needn't be nearer the real one than the gap without."], "caution": "Some of these results are doubtful; see the notes after them.", "values": {"static_permittivity": 17.8, "electronic_permittivity": 10.7, "ionic_permittivity": 7.07, "refractive_index": 3.28, "principal_refractive_indices": [3.217, 3.269, 3.347], "birefringence": 0.13, "reflectance_below_the_gap": 0.284, "electronic_polarisability_Å3_per_formula_unit": 26.7, "static_permittivity_tensor": [[16.4, 0, 0], [0, 16.9, 0], [0, 0, 20.2]], "electronic_permittivity_tensor": [[11.2, 0, 0], [0, 10.4, 0], [0, 0, 10.7]], "born_charges_e": [{"site": "Sr", "mean": 2.59, "tensor": [[2.26, 0, 0], [0, 3.44, 0.23], [0, 0.43, 2.07]]}, {"site": "Ca", "mean": 1.95, "tensor": [[2.37, 0, 0], [0, 1.41, 0.32], [0, 0.05, 2.08]]}, {"site": "Zn", "mean": 1.64, "tensor": [[2.0, 0, 0], [0, 1.31, 0.19], [0, -0.15, 1.62]]}, {"site": "Sb1", "mean": -3.1, "tensor": [[-3.32, 0, 0], [0, -3.3, 0.12], [0, -0.13, -2.69]]}, {"site": "Sb2", "mean": -3.08, "tensor": [[-3.31, 0, 0], [0, -2.86, -0.23], [0, -0.21, -3.07]]}], "infrared_active_frequencies_cm-1": [55, 64, 66, 78, 83, 91, 97, 102, 105, 118, 120, 132, 133, 135, 140, 157, 163, 178, 186, 189, 204, 243], "permittivity_that_each_adds": [0.93, 0.45, 0.11, 0.38, 0.01, 0.0, 0.0, 0.15, 0.17, 0.19, 0.22, 0.87, 0.25, 0.5, 0.33, 0.32, 1.2, 0.21, 0.17, 0.25, 0.38, 0.0], "other_optical_frequencies_cm-1": [65, 95, 128, 159, 184], "highest_polar_longitudinal_frequency_cm-1": 243}, "structure": {"cell": {"a": 4.585, "b": 17.621, "c": 7.234}, "sites": [["Sr", "4a", 0, 0.202, 0], ["Ca", "4a", 0, 0.0168, 0.282], ["Zn", "4a", 0, 0.41, 0.1233], ["Sb", "4a", 0, 0.1629, 0.5261], ["Sb", "4a", 0, 0.4365, 0.5027]], "relaxed_in": "r²SCAN+rVV10", "starting_structure": "a calculated one from the Open Quantum Materials Database"}, "ground_state": {"method": "r²SCAN+rVV10", "program": "dft", "energy_above_hull_meV_per_atom": 0, "magnetic_order": "none"}, "notes_on_the_results": {"notes": ["The least direct gap is only 0.69 eV in r²SCAN+rVV10, whose gaps are usually too narrow, so the electronic permittivity and the figures that grow with it may be too large. In our tests r²SCAN's ε∞ was 7% above measurement in GaAs, but 29% in Cu₂O, whose band edge has d states.", "Of the 7.07 that the ions add to the mean permittivity, 1.20 comes from the vibration at 163 cm⁻¹ (kinetic energy 53% Zn and 40% Sb), 0.93 from that at 55 cm⁻¹ (67% Sr, 17% Zn and 13% Sb) and 0.87 from that at 132 cm⁻¹ (54% Sr, 30% Sb and 14% Zn). The polar vibrations' mean frequency, weighted by what each adds and taken over inverse squares, is 96 cm⁻¹.", "The lowest optical vibration's kinetic energy is 67% Sr, 17% Zn and 13% Sb, and the highest one's 94% Ca.", "The remaining notes are on the crystal's structure and ground state.", "In r²SCAN+rVV10, a gap as narrow as this crystal's is often half the real one, or less."]}, "run_times": {"this_property": ["r²SCAN+rVV10 finite-difference Γ-point phonons with their ground state (10 atoms, 160 k-points): 2.6 min on 16 vCPUs (AMD EPYC).", "r²SCAN DFPT permittivity and Born charges with their ground state (10 atoms, 160 k-points, 630-point k-mesh for the density and further k-points of its own for the field's response): 1.7 min on 16 vCPUs (AMD EPYC).", "Together these used 69 vCPU-minutes."]}}